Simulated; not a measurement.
{"formula": "InHf3F15", "space_group": "R-3c", "property": "relaxed structure and formation energy", "method": {"name": "r²SCAN", "program": "dft", "known_error": "On oxides and halides in our tests, it missed measured formation enthalpies by 0.07 eV per atom and volumes by 1% on average. Its competing phases and elements may have used any of our builds. Put on one zero, their energies agreed within 0.13 meV per atom in nine of ten, but about one magnetic run in fifty ended in another state."}, "notes": ["A learned potential took the relaxation's first steps, and DFT finished it. No distortion of lower symmetry was looked for, except any that an order of spins or orbitals brings, so the crystal may be unstable against one.", "The values with spin–orbit coupling rest on a further run, with no atom moved. All the others leave it out.", "The hull is built from a list of measured and predicted phases of these elements, in the same method. Most of those were relaxed by a learned potential and then loosely by DFT, which in a few left the potential's cell as it was.", "In our tests the cohesive energies of 22 transition metals missed by 0.4 eV per atom on average, and a compound carries its elements' errors in proportion.", "A label such as F1 counts that element's sites, in the structure's order.", "The formation energy is relative to tetragonal In, hcp Hf and F₂ molecules.", "Our list of phases has no other structure of this formula, so none was compared.", "The gap of a halide in r²SCAN is typically 25 to 35% too narrow, by our tests."], "values": {"formation_energy_eV_per_atom": -3.815, "energy_above_hull_meV_per_atom": 0, "cohesive_energy_eV_per_atom": 5.64, "band_gap_eV": 7.04, "gap_is_direct": true, "least_direct_gap_eV": 7.04, "density_g_per_cm3": 6.67, "volume_Å3_per_atom": 12.25, "magnetic_order": "none", "formation_energy_with_spin_orbit_eV_per_atom": -3.811, "band_gap_with_spin_orbit_eV": 7.03, "least_direct_gap_with_spin_orbit_eV": 7.03, "dimensions_of_bonding": 3, "is_polar": false, "nearest_neighbours_Å": {"Hf–F": 2.08, "In–F": 2.08}, "neighbours": {"In": "6 F at 2.08 Å [InF₆ octahedron]", "Hf": "8 F (2 at 2.08, 2 at 2.09 and 4 at 2.11 Å) [HfF₈ triangular dodecahedron]", "F1": "2 Hf at 2.11 Å (178° apart)", "F2": "2 Hf at 2.08 and 2.09 Å (150° apart)", "F3": "1 In at 2.08 Å and 1 Hf at 2.11 Å (In–F–Hf 149°)"}, "lowest_mixture_of_other_formulas": [{"formula": "HfF4", "space_group": "P4_2/m", "share_of_atoms": 0.789, "formation_energy_eV_per_atom": -4.076, "structure_is_by_analogy": true}, {"formula": "InF3", "space_group": "R-3c", "share_of_atoms": 0.21, "formation_energy_eV_per_atom": -2.804, "structure_is_from": "the Materials Project"}], "energy_above_that_mixture_meV_per_atom": -7}, "structure": {"cell": {"a": 12.065, "c": 11.078}, "sites": [["In", "6a", 0, 0, 0.25], ["Hf", "18e", 0.4302, 0, 0.25], ["F", "18e", 0.7125, 0, 0.25], ["F", "36f", 0.0505, 0.4746, 0.6239], ["F", "36f", 0.0764, 0.1594, 0.1382]], "relaxed_in": "r²SCAN", "before_relaxation": {"source": "a guess, made by putting other elements into another crystal's structure, and relaxing or resizing it with learned potentials", "space_group": "R-3c", "cell": {"a": 12.069, "c": 11.064}, "sites": [["In", "6a", 0, 0, 0.25], ["Hf", "18e", 0.4309, 0, 0.25], ["F", "18e", 0.7112, 0, 0.25], ["F", "36f", 0.0516, 0.4756, 0.6225], ["F", "36f", 0.0758, 0.16, 0.1386]]}}, "notes_on_the_results": {"notes": ["Through its 6 F, In shares corners with 6 Hf. Through its 8 F, Hf shares corners with 2 In and 6 Hf.", "The HfF₄ in the mixture lies 6 meV per atom below a measured form, which is in space group C2/c (COD 1539700).", "The relaxed crystal is itself among the listed phases, one built by analogy with a form of InZr₃F₁₅.", "No moments survive from a start with parallel spins.", "The band gap is direct, at Γ."]}, "run_times": {"relaxation_and_ground_state": ["The learned potential PET-MAD, first guess at the structure, which DFT may not use (38 atoms): 11 s on 4 vCPUs (Intel Xeon).", "r²SCAN single point, 2 runs (38 atoms, 3×3×3 k-mesh): 18 s and 30 s (spin-polarised) on 4 vCPUs (AMD EPYC).", "r²SCAN single point (38 atoms, 100 k-points): 16 s on 16 vCPUs (AMD EPYC).", "r²SCAN relaxation (38 atoms, 3×3×3 k-mesh, 5 steps): 9 s on 16 vCPUs (AMD EPYC).", "r²SCAN single point with band energies (38 atoms, 3×3×3 k-mesh, bands at 23 k-points): 15 s on 16 vCPUs (AMD EPYC).", "r²SCAN single point with band energies (38 atoms, 3×3×3 k-mesh, bands at 3 k-points): 16 s on 4 vCPUs (AMD EPYC).", "r²SCAN+SOC single point with band energies (38 atoms, 3×3×3 k-mesh, bands at 6 k-points): 24 s on 16 vCPUs (AMD EPYC).", "Together these used 22 vCPU-minutes."]}}